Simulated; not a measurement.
{"material": "amorphous SiO₂/largely crystalline HfO₂ with an oxide layer of 75% Ta and 25% B", "family": "dipole layers between amorphous silica and largely crystalline hafnia", "design": {"dopant": "Ta", "codopant": "B", "share": 25}, "added_cations_1e14_per_cm2": {"B": 1.81, "Ta": 5.44}, "method": "Learned potentials made this structure. NEP89 quenched the two films, and PET-MAD relaxed them, and then, with every mass set to 25 u, melted the middle of the stack at 5000 K, held it at 3200 K for 4.5 ps, cooled it to 1400 K in 9 ps and then to 100 K, and relaxed it. r²SCAN at 500 eV (PAW, Γ point, dipole correction) then relaxed it for up to 12 steps, towards 0.12 eV/Å. Atoms tagged 0 stayed where the potentials put them, and those tagged 2 moved as one body. The undoped stacks' and crystalline oxides' values were calculated beforehand in the DFT code, with the same PAW files. A threshold shift is the vacuum step of a blank, which is the same stack with a layer of HfO₂, less this stack's.", "check_against_measurements": "This method missed its check: for six elements, differences between mean shifts were 0.32 V off, where 0.25 was allowed and predicting no change gives 0.44. That supports a large change's direction, and not its size. The other quantities are unchecked.", "limits": "There is no silicon channel, gate metal or fixed charge, and the layer was put at the interface by hand. The potentials have no explicit long-range electrostatics. PET-MAD's energies favour large dipoles more than r²SCAN's do, so it probably exaggerates differences between layers. The slab's free faces can set its gap. The melt's height is fixed by an assumed volume for each oxide, which the added thickness mostly repeats.", "note": "This is one small glass. Its step scatters from glass to glass by 0.6 to 1.2 V, depending on the layer, so only the mean of many is a prediction. A state's shares are as the DFT code divides it among the atoms, and another division would give other shares.", "zero_of_the_shifts": "The blank only adds HfO₂ to HfO₂, which should shift nothing, yet its vacuum step lies 0.26 ± 0.05 V from that of the stack with no layer, for an unknown cause. So the zero of these shifts is unsure by about that much, and those from the blank were mostly more negative than the measured ones. This layer's mean shift is negative from the blank and positive from the stack with no layer, so the calculation doesn't show which way it moves a threshold.", "threshold_shift_of_all_cells_V": {"mean": -0.189, "standard_error": 0.071, "cells": 127, "mean_from_the_stack_with_no_layer": 0.075}, "r2SCAN": {"vacuum_step_hafnia_less_silica_eV": 0.316, "slab_gap_eV": 3.368, "highest_filled_state_shares": {"Si": 0.0, "O": 0.94, "Hf": 0.06, "B": 0.0, "Ta": 0.0}, "lowest_empty_state_shares": {"Si": 0.02, "O": 0.34, "Hf": 0.06, "B": 0.0, "Ta": 0.59}, "threshold_shift_V": -0.712, "largest_force_left_eV_per_angstrom": 0.088, "dopants": {"B": {"effective_coordination_number": 2.97, "oxygen_bond_angstrom": 1.37, "share_of_its_oxygens_on_Si": 0.33, "share_of_its_oxygens_on_Hf": 0.67}, "Ta": {"effective_coordination_number": 4.91, "oxygen_bond_angstrom": 1.941, "share_of_its_oxygens_on_Si": 0.38, "share_of_its_oxygens_on_Hf": 0.5}}, "Si_O_Si_bridges": 42, "oxygens_on_one_Si": 12, "O_O_bonds": 0}, "structure_from_the_learned_potentials": {"cell_angstrom": [10.5, 10.5, 30.0], "elements": "Si O O Si Si Si Si O O Si Si O Si O O O O O O Si O O Si O O O O Si O Si O Si O O O O O O Si O O O Si O Si O Si Si O Si O Si Si O O Si O O O O O O O Si O Si O O O O O O O O O O Hf O O O O O O Hf Hf O Hf Hf Hf Hf O Hf O O Hf Hf Hf O O O O O O Hf Hf O O O O O O O Hf O O Hf O O O O O Hf O Hf O O O O O O O Hf O Hf O Hf Hf O O O Hf O Hf Hf O O O O B O O Ta O Ta B O O Ta Ta O O O Ta O O O O Ta O O", "tags": "11100111110010101000110110011010100010101011100001110010100110110111010111121121121111111211121121112122112111212211122121112212122112112111221111111111111111111111111111", "positions_angstrom": [[1.82, 8.949, 11.726], [7.388, 6.516, 11.983], [3.312, 8.366, 11.478], [3.596, 3.694, 6.438], [5.059, 10.08, 8.258], [9.751, 3.175, 11.181], [1.936, 5.527, 14.318], [9.535, 2.834, 12.757], [3.92, 2.473, 20.895], [6.178, 5.715, 12.716], [6.963, 6.134, 8.025], [6.933, 4.547, 8.316], [9.74, 9.286, 10.709], [4.485, 0.013, 5.047], [6.116, 9.436, 14.389], [4.47, 0.942, 7.561], [1.844, 0.003, 11.311], [0.477, 1.61, 7.705], [4.698, 9.013, 7.11], [1.615, 8.083, 6.896], [4.931, 5.964, 11.683], [10.413, 5.97, 9.108], [4.222, 6.594, 6.39], [0.164, 4.526, 11.184], [1.223, 4.104, 14.56], [10.227, 4.294, 7.047], [6.672, 10.283, 8.424], [4.606, 9.338, 11.207], [0.268, 2.043, 10.563], [5.058, 1.201, 6.044], [8.198, 4.997, 15.359], [3.952, 9.093, 5.646], [9.918, 10.334, 9.498], [4.401, 7.62, 5.11], [2.312, 8.982, 5.687], [0.42, 6.954, 6.824], [0.691, 6.615, 14.197], [8.428, 6.353, 7.322], [4.112, 3.042, 9.497], [5.656, 6.439, 7.133], [0.58, 8.357, 10.883], [4.059, 3.789, 7.985], [1.777, 1.588, 11.039], [2.993, 1.872, 9.949], [7.206, 3.236, 9.241], [4.502, 2.638, 5.594], [7.608, 0.792, 7.525], [0.862, 3.185, 7.522], [8.03, 2.126, 8.397], [7.158, 7.585, 10.782], [9.396, 10.007, 12.138], [0.993, 5.078, 9.908], [9.959, 5.845, 7.563], [2.048, 3.235, 6.421], [8.528, 8.302, 10.403], [10.395, 0.1, 7.958], [6.7, 6.922, 9.394], [1.39, 3.783, 8.948], [3.802, 5.15, 5.789], [4.399, 9.834, 9.682], [1.751, 2.183, 12.593], [8.996, 0.065, 7.096], [2.78, 5.382, 12.959], [3.44, 5.371, 11.475], [0.916, 9.347, 7.697], [5.696, 6.653, 15.663], [5.72, 2.666, 9.67], [6.031, 8.614, 11.307], [6.688, 1.162, 6.209], [2.276, 5.924, 10.452], [2.917, 7.122, 7.305], [8.301, 3.439, 10.465], [3.55, 10.324, 20.876], [9.157, 7.58, 17.495], [9.041, 10.013, 19.947], [6.796, 0.348, 24.953], [8.902, 3.663, 16.786], [9.191, 8.222, 14.316], [8.726, 6.125, 23.313], [5.655, 6.362, 14.092], [10.373, 6.188, 19.98], [9.99, 4.084, 22.571], [8.648, 4.696, 18.596], [7.044, 10.224, 20.207], [9.922, 1.21, 18.848], [2.792, 6.089, 15.567], [2.253, 10.087, 19.471], [0.631, 4.984, 18.615], [0.202, 2.526, 21.587], [5.324, 5.925, 23.822], [9.236, 2.288, 20.302], [5.54, 2.352, 21.935], [7.131, 7.398, 16.011], [3.637, 9.516, 23.781], [5.164, 6.9, 20.479], [10.42, 6.023, 22.005], [7.663, 7.703, 22.606], [5.495, 2.15, 14.078], [2.429, 0.988, 17.927], [4.114, 6.873, 18.517], [6.709, 4.926, 24.796], [5.344, 5.373, 16.531], [0.429, 7.626, 23.077], [5.556, 9.967, 23.762], [4.728, 4.746, 18.31], [6.474, 8.475, 20.922], [7.47, 2.791, 22.863], [6.266, 6.193, 22.039], [4.412, 2.821, 17.549], [3.717, 7.628, 21.535], [2.048, 2.588, 22.697], [1.25, 3.898, 20.34], [2.801, 0.66, 22.525], [6.122, 7.995, 23.933], [7.768, 1.05, 13.72], [10.047, 8.09, 19.134], [6.174, 1.474, 19.832], [6.442, 0.38, 22.145], [4.682, 4.212, 22.799], [6.508, 3.722, 18.644], [3.57, 6.656, 24.324], [2.977, 4.128, 21.63], [4.222, 5.067, 20.266], [2.416, 2.766, 17.204], [8.605, 9.382, 23.224], [9.949, 0.916, 22.668], [1.056, 8.747, 20.358], [8.961, 2.512, 24.902], [10.336, 5.195, 16.709], [1.897, 5.751, 22.29], [4.517, 1.402, 23.349], [9.186, 6.691, 15.738], [5.512, 0.506, 16.263], [8.239, 1.041, 23.783], [9.407, 2.614, 15.132], [10.265, 9.433, 22.005], [8.363, 4.168, 23.998], [6.584, 9.863, 18.24], [1.038, 0.94, 20.368], [9.15, 7.798, 21.155], [2.52, 7.784, 23.08], [1.515, 9.715, 22.829], [1.689, 10.314, 16.242], [6.249, 1.773, 17.793], [1.303, 6.995, 18.108], [0.136, 0.331, 14.559], [4.583, 0.011, 12.331], [6.96, 2.906, 16.059], [7.332, 4.829, 18.88], [8.188, 10.002, 15.904], [3.794, 3.976, 10.776], [4.906, 0.351, 14.2], [0.335, 9.988, 17.946], [7.33, 2.838, 14.221], [1.127, 7.949, 14.341], [0.339, 2.907, 17.854], [1.326, 8.375, 15.629], [0.53, 2.414, 14.075], [2.911, 7.291, 17.148], [2.578, 4.655, 17.93], [3.268, 10.402, 14.945], [6.728, 4.208, 13.007], [9.0, 10.059, 14.024], [2.857, 9.129, 17.597], [8.327, 1.757, 17.768], [6.58, 5.934, 19.157], [1.734, 1.861, 15.574], [6.552, 9.324, 16.36], [4.77, 7.932, 16.161], [1.513, 8.703, 13.299]]}, "structure_after_r2SCAN": {"cell_angstrom": [10.5, 10.5, 30.0], "elements": "Si O O Si Si Si Si O O Si Si O Si O O O O O O Si O O Si O O O O Si O Si O Si O O O O O O Si O O O Si O Si O Si Si O Si O Si Si O O Si O O O O O O O Si O Si O O O O O O O O O O Hf O O O O O O Hf Hf O Hf Hf Hf Hf O Hf O O Hf Hf Hf O O O O O O Hf Hf O O O O O O O Hf O O Hf O O O O O Hf O Hf O O O O O O O Hf O Hf O Hf Hf O O O Hf O Hf Hf O O O O B O O Ta O Ta B O O Ta Ta O O O Ta O O O O Ta O O", "tags": "11100111110010101000110110011010100010101011100001110010100110110111010111121121121111111211121121112122112111212211122121112212122112112111221111111111111111111111111111", "positions_angstrom": [[1.889, 9.025, 11.694], [7.478, 6.603, 11.912], [3.381, 8.416, 11.489], [3.596, 3.694, 6.438], [5.059, 10.08, 8.258], [9.796, 3.235, 11.165], [2.043, 5.676, 14.245], [9.578, 2.93, 12.746], [4.047, 2.693, 20.799], [6.253, 5.813, 12.622], [6.963, 6.134, 8.025], [6.933, 4.547, 8.316], [9.794, 9.328, 10.707], [4.485, 0.013, 5.047], [6.291, 9.592, 14.312], [4.47, 0.942, 7.561], [1.897, 0.059, 11.232], [0.477, 1.61, 7.705], [4.698, 9.013, 7.11], [1.615, 8.083, 6.896], [5.02, 6.021, 11.561], [10.425, 5.977, 9.1], [4.222, 6.594, 6.39], [0.23, 4.572, 11.176], [1.323, 4.252, 14.453], [10.227, 4.294, 7.047], [6.672, 10.283, 8.424], [4.666, 9.396, 11.197], [0.284, 2.081, 10.552], [5.058, 1.201, 6.044], [8.326, 5.092, 15.221], [3.952, 9.093, 5.646], [9.964, 10.38, 9.502], [4.401, 7.62, 5.11], [2.312, 8.982, 5.687], [0.42, 6.954, 6.824], [0.812, 6.775, 14.14], [8.428, 6.353, 7.322], [4.148, 3.068, 9.496], [5.656, 6.439, 7.133], [0.637, 8.402, 10.886], [4.059, 3.789, 7.985], [1.807, 1.643, 10.997], [3.023, 1.915, 9.912], [7.232, 3.247, 9.245], [4.502, 2.638, 5.594], [7.608, 0.792, 7.525], [0.862, 3.185, 7.522], [8.03, 2.126, 8.397], [7.222, 7.664, 10.719], [9.432, 10.078, 12.105], [1.035, 5.108, 9.882], [9.959, 5.845, 7.563], [2.048, 3.235, 6.421], [8.596, 8.354, 10.322], [10.395, 0.1, 7.958], [6.723, 6.977, 9.358], [1.39, 3.783, 8.948], [3.802, 5.15, 5.789], [4.391, 9.849, 9.67], [1.821, 2.26, 12.531], [8.996, 0.065, 7.096], [2.874, 5.534, 12.878], [3.513, 5.449, 11.395], [0.916, 9.347, 7.697], [5.801, 6.815, 15.542], [5.75, 2.68, 9.68], [6.104, 8.694, 11.253], [6.688, 1.162, 6.209], [2.338, 5.961, 10.358], [2.917, 7.122, 7.305], [8.352, 3.484, 10.435], [3.706, 10.531, 20.776], [9.29, 7.726, 17.4], [9.17, 10.228, 19.826], [6.936, 0.586, 24.842], [9.024, 3.803, 16.72], [9.354, 8.364, 14.28], [8.866, 6.363, 23.202], [5.728, 6.505, 13.973], [10.51, 6.41, 19.877], [10.13, 4.322, 22.46], [8.804, 4.902, 18.502], [7.18, 10.459, 20.117], [10.077, 1.407, 18.766], [2.92, 6.225, 15.479], [2.405, 10.272, 19.391], [0.752, 5.195, 18.527], [0.347, 2.76, 21.493], [5.464, 6.163, 23.711], [9.387, 2.506, 20.193], [5.672, 2.602, 21.836], [7.251, 7.523, 15.89], [3.777, 9.754, 23.67], [5.322, 7.12, 20.375], [10.556, 6.262, 21.903], [7.803, 7.941, 22.495], [5.61, 2.316, 13.989], [2.552, 1.179, 17.859], [4.258, 7.068, 18.405], [6.849, 5.164, 24.685], [5.453, 5.546, 16.425], [0.569, 7.864, 22.966], [5.696, 10.205, 23.651], [4.858, 4.935, 18.218], [6.61, 8.708, 20.805], [7.61, 3.029, 22.752], [6.412, 6.418, 21.92], [4.541, 2.998, 17.464], [3.869, 7.837, 21.423], [2.188, 2.826, 22.586], [1.394, 4.109, 20.225], [2.941, 0.898, 22.414], [6.262, 8.233, 23.822], [7.861, 1.184, 13.691], [10.171, 8.311, 19.032], [6.308, 1.697, 19.717], [6.582, 0.618, 22.034], [4.822, 4.45, 22.688], [6.672, 3.921, 18.482], [3.71, 6.894, 24.213], [3.114, 4.372, 21.53], [4.382, 5.275, 20.166], [2.549, 2.951, 17.137], [8.745, 9.62, 23.113], [10.089, 1.154, 22.557], [1.186, 8.946, 20.259], [9.101, 2.75, 24.791], [10.457, 5.347, 16.598], [2.037, 5.989, 22.179], [4.657, 1.64, 23.238], [9.295, 6.807, 15.655], [5.668, 0.66, 16.163], [8.378, 1.278, 23.672], [9.544, 2.722, 15.106], [10.41, 9.67, 21.905], [8.503, 4.405, 23.886], [6.681, 10.035, 18.159], [1.185, 1.134, 20.282], [9.284, 8.028, 21.049], [2.66, 8.022, 22.969], [1.655, 9.953, 22.718], [1.841, 10.486, 16.174], [6.37, 1.958, 17.689], [1.439, 7.184, 18.013], [0.255, 0.473, 14.493], [4.679, 0.105, 12.271], [7.089, 3.047, 15.968], [7.479, 5.033, 18.752], [8.328, 10.132, 15.873], [3.831, 4.012, 10.767], [5.066, 0.513, 14.126], [0.483, 10.157, 17.854], [7.469, 2.997, 14.141], [1.251, 8.104, 14.305], [0.466, 3.098, 17.768], [1.507, 8.526, 15.583], [0.644, 2.542, 14.038], [3.035, 7.468, 17.047], [2.713, 4.843, 17.854], [3.421, 10.589, 14.872], [6.81, 4.318, 12.902], [9.104, 10.191, 14.009], [3.016, 9.314, 17.515], [8.46, 1.92, 17.696], [6.721, 6.129, 19.044], [1.859, 2.03, 15.515], [6.67, 9.46, 16.297], [4.895, 8.105, 16.036], [1.601, 8.88, 13.272]]}, "run_times": ["melt and quench of 2 cells with the learned potential PET-MAD, 64 runs (170 atoms): 2,229 to 7,857 s each on 4 vCPUs (AMD EPYC, Intel Xeon).", "r²SCAN relaxation, 128 runs (170 atoms): 117 to 1,176 s each on 16 vCPUs (AMD EPYC, Intel Xeon).", "HSE06 single point, 4 runs (170 atoms): 427 to 1,407 s each on 16 vCPUs (AMD EPYC, Intel Xeon)."]}